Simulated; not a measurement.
{"formula": "MnCoRuGe", "space_group": "F-43m", "property": "Bader charges", "method": {"name": "r²SCAN, with Bader's analysis of the density", "program": "our DFT code", "known_error": "In our tests on over 100 crystals, our DFT code's and VASP's mean charges of an element differed by 0.01 e in the median, and by about 0.3 e at most, in perchlorates, where our DFT code's match a calculation with all the electrons."}, "notes": ["A Bader charge is not an oxidation state: in a salt it's usually smaller, and in an alloy it also counts how the atoms share the space.", "Our own script averages the atoms' charges, and gives any maximum of the density on a bond between two like atoms of a non-metal or metalloid to those atoms.", "Electrons between the atoms, as in an electride, count as an atom's unless the density has a maximum there.", "The remaining notes are on the crystal's structure and ground state.", "r²SCAN puts the magnetic metals Cr, Fe and Co too low in energy beside many of their compounds, so one that has been made can seem unstable, most of all where that element is among its competing phases.", "r²SCAN can give a metal moments that are too large, or that the real one lacks, and can choose the wrong order."], "caution": "The crystal's structure or ground state is in some doubt; see the notes after the results.", "values": {"mean_charges_e": {"Mn": 0.71, "Co": -0.03, "Ru": -0.74, "Ge": 0.06}, "mean_basin_volumes_Å3": {"Mn": 10.0, "Co": 11.5, "Ru": 16.3, "Ge": 13.2}}, "structure": {"cell": {"a": 5.888}, "sites": [["Mn", "4a", 0, 0, 0], ["Co", "4c", 0.25, 0.25, 0.25], ["Ru", "4d", 0.75, 0.75, 0.75], ["Ge", "4b", 0.5, 0.5, 0.5]], "relaxed_in": "r²SCAN", "starting_structure": "a calculated one from the Open Quantum Materials Database"}, "ground_state": {"method": "r²SCAN", "program": "our DFT code", "energy_above_hull_meV_per_atom": 58, "magnetic_order": "antiferromagnetic", "kind_of_order_is_decided_in_this_method": false}, "notes_on_the_results": {"notes": ["The remaining notes are on the crystal's structure and ground state.", "The magnetic order is undecided, since the lowest states are too close to rank with confidence.", "In its magnetic order, a distortion strains the crystal by up to 0.7% and shifts atoms by up to 0.04 Å, which is averaged out in the structure that is given."]}, "run_times": {"this_property": ["Our DFT code, r²SCAN single point with Bader charges (8 atoms, 864 k-points, spin-polarised): 72 s on 4 vCPUs (AMD EPYC)."]}}